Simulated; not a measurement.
{"series": "Guests put into the same voids of amorphous Ti₃₈B₂₅N₃₇, in which only the guest changes", "guest": "Zn", "host": "amorphous Ti₃₈B₂₅N₃₇", "what": "One extra Zn atom, put in turn into each cell's roomiest void and the roomiest that lies 4.5 Å or more from that, and the lowest way that was found out of the place in which it comes to rest. That can be the site of a host atom, which it has pushed away. These are single hops, often uphill or with neighbours moving too, and not a path across the film.", "method": "Plane-wave PAW DFT in our DFT code, in neutral cells at the host's own lattice, with a Gaussian smearing of 0.1 eV and no vibrational terms. r²SCAN relaxed the atoms to about 0.025 eV/Å, and ran climbing-image elastic bands to 0.06, at the one k-point (¼, ¼, ¼) and without the program's default test that a top has only one unstable direction. Its energies are single points with a search for lower electronic states, on a shifted 2×2×2 mesh, with a smooth cutoff centred on 510 eV, and are extrapolated to no smearing. PBEsol and RPBE have the same structures, scaled to the host's volume in that functional, with no relaxation or search of their own, so a very low barrier can come out negative. They start from r²SCAN's state, or for a foreign guest from V to Ni afresh, with a moment on it.", "search": "The learned potential PET-MAD-S 1.6 let the guest fall, up to six times, to any lower state that it found within 2 Å or behind a barrier under 0.3 eV. It then pulled it in up to 16 directions until it rested in a well 2 Å or more away, and relaxed up to six of those paths. r²SCAN ran up to four of the lowest. From r²SCAN's start, another learned potential then made bands to up to 32 points around the guest, and r²SCAN ran up to three of the lowest. Where r²SCAN met a lower start, both searches proposed again from there, for up to six rounds in all. r²SCAN's lowest band from the last start that moves the guest 1.8 Å or more is given, with any that ends in a well preferred. In 1 of the voids a like guest's result pointed to a much lower path or site, so its path, or its whole structure with this guest in its place, was tried too, with more rounds from any lower start. ", "definitions": "The solution energy is the cell's with the guest, less the host's and that of an atom of the guest's element. Where the host relaxed to a lower state once the guest was taken out, that state is the reference (host_settled_by_eV). The barrier is the path's top over its start, and the top over the element is the sum of those two. Any settling of the glass along the path counts in its top and end. An element's reference is its crystal, relaxed in each functional: hexagonal close-packed Zn. A rate is (kT/h) exp(−barrier/kT), with that prefactor assumed, for a guest that is already at the start. It ignores the hop back, and so is no rate of diffusion. Neighbours lie within 0.45 Å of the sum of the two covalent radii. Charges and volumes are Bader's, and are null where the program warned of unstable basins at or beside the guest, and for Be, whose charges proved erratic. Moments are Hirshfeld's, and in a host that is otherwise no magnet a small one on the cell alone may be an artefact. atoms_near lists those within 3.6 Å of the guest, by their x, y and z from it in Å. band is at the one k-point, and gives each image's distance of the guest from its start in Å, and its energy in eV. Of the other bands, an unfinished one was usually stopped as too high, so its top is no saddle, and one to no well ends under 0.05 eV below its top. band's_warnings are the program's own codes. estimated_change_at_a_relaxed_volume_eV comes from the pressures and the bulk modulus, and isn't included in any value.", "lab_check": "This missed its check. It rests on three loose measurements of Cu's activation energy, with a mark of 25% on average. The last probably includes the energy of solution, and our mean top over the element is 58% under it. We found no value that we could use for amorphous Ta–N, Ta–Si–N, Ti–Si–N, W–N or a carbide. In 32 scored cases in metallic glasses the same barrier was on average 53% off, and too low in all. So these single hops' barriers and rates shouldn't be taken for those of long-range diffusion. No solution energy was checked.", "known_errors": "Sites differ, so in nitrides and carbides a case's mean solution energy has a standard error of about 0.24 eV (34% of its typical size), and its mean barrier one of 0.23 eV (18%). In other hosts those are 0.16 eV (26%) and 0.18 eV (16%). A missed path leaves a barrier too high, and a missed site leaves a solution energy too high and usually its barrier too low. A settling of the glass that no run exposed counts as binding, and leaves a solution energy too low. The later rounds of the search lowered the first round's top by over 0.1 eV in 161 of 791 voids. In 5% of hops the motion across the top is chiefly the host's, so the barrier of the guest's own step may differ. In 15 cases, a search twice as hard from another seed moved 90 solution energies by a mean of 0.24 eV (31% of their mean size): 22 down and 14 up by over 0.1 eV, and at worst by 2.0. It moved 88 barriers by a mean of 0.29 eV (22% of their mean size): 22 down and 24 up by over 0.1 eV, and at worst by 2.5. It moved those 15 cases' mean barriers by a mean of 0.16 eV (12% of their mean size). Going from the one k-point to the mesh moved 1309 barriers of voids and vacancies by a mean of 0.05 eV (5% of their mean size), and a 3×3×3 mesh then moved 16 voids' barriers by a mean of 0.02 eV (1% of their mean size). VASP's r²SCAN, on the same structures, differed from 23 barriers by a mean of 0.005 eV (0.5% of their mean size). The test of a top's order left 13 voids' barriers unchanged, 12 of them in metallic glasses. Three more, in trial cells of nitrides, gave no comparison, as the repeat found a lower start. No larger cell was tried.", "the_host": {"cells": "3 periodic cells with no surface, chosen from four or five for a low energy and no strong Bragg peak, though so small a cell can be partly ordered or demixed. Learned potentials quenched them from the melt (NEP89, under 1 GPa, at about 7 and 8 K/ps; PET-MAD-S 1.6 at about 300 K/ps), with springs to keep hot anions from pairing. The learned PET-MAD-S 1.6 annealed each briefly and kept whichever of 400 or more local disturbances, swaps of unlike atoms among them, lowered it, and r²SCAN relaxed it to about zero stress. Such a glass can still settle further, and a deposited film can be more porous, less pure or crystalline.", "atoms_in_a_cell": {"B": 30, "N": 45, "Ti": 45}, "in_r²SCAN_without_spin": {"density_g_cm3": 4.27, "one_cell's_rough_bulk_modulus_GPa": 180, "states_at_the_Fermi_level_per_eV_and_atom": 0.31, "mean_Bader_charges_e": {"B": 0.27, "N": -1.88, "Ti": 1.7}}}, "over_the_voids": {"solution_energy_eV": {"count": 6, "mean": {"r²SCAN": 1.12, "PBEsol": 0.8, "RPBE": 1.31}, "r²SCAN's_range": [0.51, 2.4], "r²SCAN's_standard_error": 0.28, "methods'_agreement_beyond_0.05_eV": {"on_each_member's_sign": {"agree": 6, "disagree": 0}, "on_each_pair's_order": {"agree": 11, "disagree": 4}}}, "barrier_eV": {"count": 6, "mean": {"PBEsol": 1.45, "RPBE": 1.25}, "r²SCAN's_standard_error": 0.47, "methods'_agreement_beyond_0.05_eV": {"on_each_member's_sign": {"agree": 6, "disagree": 0}, "on_each_pair's_order": {"agree": 13, "disagree": 1, "too_close_to_tell": 1}}}, "top_over_the_element_eV": {"count": 6, "mean": {"PBEsol": 2.24, "RPBE": 2.56}, "r²SCAN's_standard_error": 0.44, "methods'_agreement_beyond_0.05_eV": {"on_each_member's_sign": {"agree": 6, "disagree": 0}, "on_each_pair's_order": {"agree": 14, "disagree": 0, "too_close_to_tell": 1}}}}, "voids": [{"cell": 1, "solution_energy_eV": {"r²SCAN": 1.29, "PBEsol": 1.01, "RPBE": 1.48}, "barrier_eV": {"r²SCAN": 0.87, "PBEsol": 0.85, "RPBE": 0.68}, "top_over_the_element_eV": {"r²SCAN": 2.16, "PBEsol": 1.86, "RPBE": 2.16}, "end_over_start_eV": {"r²SCAN": 0.18, "PBEsol": 0.42, "RPBE": 0.05}, "log10_of_the_hop's_rate_per_s": {"100 °C": {"r²SCAN": 1.1, "PBEsol": 1.4, "RPBE": 3.7, "spread": 2.6}, "400 °C": {"r²SCAN": 6.6, "PBEsol": 6.8, "RPBE": 8.1, "spread": 1.5}}, "in_r²SCAN": {"start's_distance_from_the_void_Å": 0.1, "at_the_start": {"neighbours": {"N": {"count": 2, "shortest_Å": 2.06, "mean_Å": 2.13}, "Ti": {"count": 6, "shortest_Å": 2.61, "mean_Å": 2.81}}, "charge_e": 0.53, "volume_Å³": 12.7, "moment_μB": 0.0}, "host_atoms_displaced_over_1_Å_at_the_start": {}, "rise_in_the_cell's_pressure_on_insertion_GPa": 0.52, "estimated_change_at_a_relaxed_volume_eV": {"solution_energy": -0.01, "barrier": -0.05}, "at_the_top": {"neighbours": {"B": {"count": 2, "shortest_Å": 2.01, "mean_Å": 2.26}, "N": {"count": 2, "shortest_Å": 1.94, "mean_Å": 2.05}, "Ti": {"count": 5, "shortest_Å": 2.46, "mean_Å": 2.73}}, "charge_e": 0.45, "volume_Å³": 12.4, "moment_μB": 0.0}, "moving_most_across_the_top": "the guest", "at_the_end": {"neighbours": {"B": {"count": 3, "shortest_Å": 2.14, "mean_Å": 2.25}, "N": {"count": 2, "shortest_Å": 2.17, "mean_Å": 2.19}, "Ti": {"count": 5, "shortest_Å": 2.53, "mean_Å": 2.72}}, "charge_e": 0.04, "volume_Å³": 13.6, "moment_μB": 0.0}, "jump_Å": 3.39, "neighbours_left_behind": 7, "other_atoms_that_moved_over_1_Å": [], "band": [[0.0, 0.0], [0.7, 0.32], [1.5, 0.5], [2.2, 0.89], [2.7, 0.62], [3.2, 0.29], [3.4, 0.21]], "other_bands'_tops_eV": ["0.89", "1.26 (to no well)", "1.53 (unfinished)", "1.26 (unfinished)"], "proposed_paths_that_gave_no_band": 2, "moved_with_spin": false, "rise_in_the_cell's_pressure_from_start_to_top_GPa": 1.05}}, {"cell": 1, "solution_energy_eV": {"PBEsol": 0.42, "RPBE": 0.9}, "barrier_eV": {"PBEsol": 0.82, "RPBE": 0.4}, "top_over_the_element_eV": {"RPBE": 1.3}, "end_over_start_eV": {"PBEsol": 0.19, "RPBE": -0.19}, "log10_of_the_hop's_rate_per_s": {"100 °C": {"r²SCAN": 6.3, "PBEsol": 1.8, "RPBE": 7.5, "spread": 5.7}, "400 °C": {"r²SCAN": 9.5, "PBEsol": 7.0, "RPBE": 10.2, "spread": 3.2}}, "in_r²SCAN": {"start's_distance_from_the_void_Å": 0.1, "at_the_start": {"neighbours": {"B": {"count": 1, "shortest_Å": 2.27, "mean_Å": 2.27}, "N": {"count": 2, "shortest_Å": 2.09, "mean_Å": 2.12}, "Ti": {"count": 6, "shortest_Å": 2.63, "mean_Å": 2.87}}, "charge_e": 0.4, "volume_Å³": 14.1, "moment_μB": 0.0}, "host_atoms_displaced_over_1_Å_at_the_start": {}, "rise_in_the_cell's_pressure_on_insertion_GPa": 0.34, "estimated_change_at_a_relaxed_volume_eV": {"solution_energy": 0.0, "barrier": -0.07}, "at_the_top": {"neighbours": {"B": {"count": 2, "shortest_Å": 2.23, "mean_Å": 2.33}, "N": {"count": 2, "shortest_Å": 2.0, "mean_Å": 2.08}, "Ti": {"count": 4, "shortest_Å": 2.64, "mean_Å": 2.9}}, "charge_e": 0.28, "volume_Å³": 16.5, "moment_μB": 0.0, "atoms_near": "N 0.33 -1.92 0.44; N -1.62 1.32 0.53; B -0.49 2.17 -0.02; B -0.46 -1.78 1.59; Ti 1.47 1.38 -1.70; Ti 0.84 -2.00 -1.57; N -0.26 0.70 2.86; N 0.41 2.82 0.92; Ti 1.57 1.47 2.17; N -0.60 2.64 -1.44; B -0.63 -0.73 2.97; Ti -2.62 1.55 -1.10; B 2.75 -0.55 -1.88; B 1.42 -0.44 -3.07; N -2.88 -1.45 1.14; N 2.76 -0.22 2.15; N -2.20 0.68 -2.71; Ti -1.64 2.15 2.34"}, "moving_most_across_the_top": "B, 2.4 Å from the guest", "at_the_end": {"neighbours": {"B": {"count": 2, "shortest_Å": 2.37, "mean_Å": 2.42}, "N": {"count": 2, "shortest_Å": 2.13, "mean_Å": 2.17}, "Ti": {"count": 5, "shortest_Å": 2.68, "mean_Å": 2.92}}, "charge_e": 0.4, "volume_Å³": 14.7, "moment_μB": 0.0}, "jump_Å": 3.02, "neighbours_left_behind": 7, "other_atoms_that_moved_over_1_Å": ["N 1.1"], "band": [[0.0, 0.0], [0.2, 0.0], [1.1, 0.16], [1.6, 0.4], [1.7, 0.58], [2.0, 0.51], [2.6, 0.32], [3.0, 0.11]], "band's_warnings": ["neb_end_point"], "other_bands'_tops_eV": ["0.72", "0.72 (unfinished)", "1.73 (unfinished)", "2.32 (unfinished)"], "moved_with_spin": false, "rise_in_the_cell's_pressure_from_start_to_top_GPa": 1.42}}, {"cell": 2, "solution_energy_eV": {"r²SCAN": 0.85, "PBEsol": 0.23, "RPBE": 1.12}, "end_over_start_eV": {"PBEsol": 2.48, "RPBE": 2.27}, "log10_of_the_hop's_rate_per_s": {"100 °C": {"r²SCAN": -34.9, "PBEsol": -37.7, "RPBE": -32.6, "spread": 5.1}, "400 °C": {"r²SCAN": -13.3, "PBEsol": -14.9, "RPBE": -12.1, "spread": 2.8}}, "in_r²SCAN": {"start's_distance_from_the_void_Å": 0.4, "at_the_start": {"neighbours": {"B": {"count": 1, "shortest_Å": 2.3, "mean_Å": 2.3}, "N": {"count": 1, "shortest_Å": 2.13, "mean_Å": 2.13}, "Ti": {"count": 7, "shortest_Å": 2.56, "mean_Å": 2.78}}, "charge_e": -0.36, "volume_Å³": 16.7, "moment_μB": 0.0}, "host_atoms_displaced_over_1_Å_at_the_start": {"N": 2}, "rise_in_the_cell's_pressure_on_insertion_GPa": -0.3, "estimated_change_at_a_relaxed_volume_eV": {"solution_energy": 0.0, "barrier": -0.11}, "at_the_top": {"neighbours": {"B": {"count": 1, "shortest_Å": 2.39, "mean_Å": 2.39}, "N": {"count": 3, "shortest_Å": 1.93, "mean_Å": 1.98}, "Ti": {"count": 4, "shortest_Å": 2.53, "mean_Å": 2.7}}, "charge_e": 0.79, "volume_Å³": 11.2, "moment_μB": 0.0, "cell's_moment_μB": 0.7, "atoms_near": "N 1.72 -0.86 -0.16; N -1.87 -0.60 -0.27; N 0.48 1.37 1.41; B 0.36 2.06 -1.15; Ti -1.55 1.93 0.51; Ti -0.25 -0.69 -2.51; B 0.60 2.56 0.49; B -1.64 -1.90 -0.97; Ti 2.10 0.07 1.77; B -1.16 1.84 -1.81; B 2.78 0.04 -0.56; Ti 1.10 -2.67 0.33; N -0.39 -2.63 -1.20; Ti -0.43 0.99 3.09; N -1.34 0.90 -2.89; N 3.23 1.14 0.30"}, "moving_most_across_the_top": "Ti, 2.6 Å from the guest", "at_the_end": {"neighbours": {"B": {"count": 3, "shortest_Å": 2.05, "mean_Å": 2.26}, "N": {"count": 1, "shortest_Å": 1.97, "mean_Å": 1.97}, "Ti": {"count": 6, "shortest_Å": 2.61, "mean_Å": 2.84}}, "charge_e": 0.4, "volume_Å³": 11.9, "moment_μB": 0.0}, "jump_Å": 3.74, "neighbours_left_behind": 8, "other_atoms_that_moved_over_1_Å": ["Ti 1.7"], "band": [[0.0, 0.0], [0.1, 0.21], [0.6, 0.95], [1.1, 1.74], [1.8, 3.02], [2.2, 3.45], [2.6, 2.84], [3.1, 2.66], [3.7, 2.35]], "other_bands'_tops_eV": ["3.74", "3.78", "3.74 (unfinished)", "4.14 (unfinished)"], "moved_with_spin": false, "rise_in_the_cell's_pressure_from_start_to_top_GPa": 2.54}}, {"cell": 2, "doubts": ["Some of these results are doubtful; see the notes after them."], "solution_energy_eV": {"r²SCAN": 0.9, "PBEsol": 0.56, "RPBE": 1.0}, "barrier_eV": {"r²SCAN": 1.08, "PBEsol": 1.14, "RPBE": 1.09}, "top_over_the_element_eV": {"r²SCAN": 1.98, "PBEsol": 1.7, "RPBE": 2.08}, "end_over_start_eV": {"r²SCAN": 1.08, "PBEsol": 0.98, "RPBE": 1.07}, "log10_of_the_hop's_rate_per_s": {"100 °C": {"r²SCAN": -1.7, "PBEsol": -2.5, "RPBE": -1.8, "spread": 0.8}, "400 °C": {"r²SCAN": 5.1, "PBEsol": 4.6, "RPBE": 5.0, "spread": 0.5}}, "in_r²SCAN": {"start's_distance_from_the_void_Å": 0.7, "at_the_start": {"neighbours": {"B": {"count": 2, "shortest_Å": 2.11, "mean_Å": 2.26}, "N": {"count": 2, "shortest_Å": 2.0, "mean_Å": 2.02}, "Ti": {"count": 5, "shortest_Å": 2.55, "mean_Å": 2.69}}, "charge_e": 0.64, "volume_Å³": 10.5, "moment_μB": 0.0}, "host_atoms_displaced_over_1_Å_at_the_start": {}, "rise_in_the_cell's_pressure_on_insertion_GPa": 1.28, "estimated_change_at_a_relaxed_volume_eV": {"solution_energy": -0.04, "barrier": -0.01}, "at_the_top": {"neighbours": {"B": {"count": 2, "shortest_Å": 2.1, "mean_Å": 2.21}, "N": {"count": 2, "shortest_Å": 1.99, "mean_Å": 2.06}, "Ti": {"count": 5, "shortest_Å": 2.57, "mean_Å": 2.69}}, "charge_e": 0.59, "volume_Å³": 11.0, "moment_μB": 0.0, "atoms_near": "N 1.61 0.31 1.13; B -1.00 0.16 -1.85; N -1.43 0.76 1.39; B -0.70 -2.12 0.65; N -1.34 1.52 -1.37; Ti 1.46 -1.64 1.33; Ti -2.60 -0.08 -0.12; Ti -0.61 -2.01 -1.66; B 2.07 1.69 0.53; Ti 0.33 1.25 2.46; Ti 1.70 0.07 -2.25; N 2.25 1.53 -0.96; B -1.60 -0.29 2.44; B -0.62 -1.70 2.32; N 1.47 -1.98 -1.98; N 1.15 2.89 0.98; B -2.24 -2.42 0.00; B -0.43 -0.46 -3.39; Ti -0.53 3.33 -0.84"}, "moving_most_across_the_top": "Ti, 2.6 Å from the guest", "at_the_end": {"neighbours": {"B": {"count": 2, "shortest_Å": 2.1, "mean_Å": 2.29}, "N": {"count": 2, "shortest_Å": 2.06, "mean_Å": 2.17}, "Ti": {"count": 6, "shortest_Å": 2.63, "mean_Å": 2.8}}, "charge_e": 0.56, "volume_Å³": 11.5, "moment_μB": 0.0}, "jump_Å": 2.38, "neighbours_left_behind": 4, "other_atoms_that_moved_over_1_Å": ["Ti 2.2"], "band": [[0.0, 0.0], [0.1, 0.56], [0.1, 1.09], [0.3, 1.0], [0.7, 0.8], [0.6, 0.82], [1.0, 0.97], [1.7, 1.06], [2.4, 0.98]], "band's_warnings": ["neb_end_point"], "other_bands'_tops_eV": ["2.39", "2.39", "3.69 (unfinished)"], "moved_with_spin": false, "rise_in_the_cell's_pressure_from_start_to_top_GPa": 0.22}, "notes_on_the_results": {"doubts": ["The end lies under 0.05 eV below the top, on the band or in the single points, so the guest may fall straight back."]}}, {"cell": 3, "doubts": ["Some of these results are doubtful; see the notes after them."], "solution_energy_eV": {"r²SCAN": 0.51, "PBEsol": 0.47, "RPBE": 0.85}, "barrier_eV": {"r²SCAN": 1.63, "PBEsol": 1.62, "RPBE": 1.53}, "top_over_the_element_eV": {"r²SCAN": 2.14, "PBEsol": 2.09, "RPBE": 2.38}, "end_over_start_eV": {"r²SCAN": 1.63, "PBEsol": 1.66, "RPBE": 1.51}, "log10_of_the_hop's_rate_per_s": {"100 °C": {"r²SCAN": -9.1, "PBEsol": -9.0, "RPBE": -7.7, "spread": 1.4}, "400 °C": {"r²SCAN": 1.0, "PBEsol": 1.0, "RPBE": 1.7, "spread": 0.7}}, "in_r²SCAN": {"start's_distance_from_the_void_Å": 0.1, "at_the_start": {"neighbours": {"B": {"count": 2, "shortest_Å": 2.1, "mean_Å": 2.3}, "N": {"count": 2, "shortest_Å": 2.0, "mean_Å": 2.02}, "Ti": {"count": 7, "shortest_Å": 2.63, "mean_Å": 2.9}}, "charge_e": 0.73, "volume_Å³": 11.0, "moment_μB": 0.0, "cell's_moment_μB": 0.5}, "host_atoms_displaced_over_1_Å_at_the_start": {"B": 1, "N": 2}, "rise_in_the_cell's_pressure_on_insertion_GPa": 0.52, "estimated_change_at_a_relaxed_volume_eV": {"solution_energy": -0.01, "barrier": -0.06}, "at_the_top": {"neighbours": {"B": {"count": 3, "shortest_Å": 1.98, "mean_Å": 2.22}, "N": {"count": 1, "shortest_Å": 2.1, "mean_Å": 2.1}, "Ti": {"count": 5, "shortest_Å": 2.55, "mean_Å": 2.74}}, "charge_e": 0.28, "volume_Å³": 12.1, "moment_μB": 0.0, "atoms_near": "B -0.75 -0.78 -1.65; N 1.94 0.78 -0.17; B -1.91 0.20 1.22; B -0.21 -2.25 -0.84; Ti 1.84 -0.15 1.76; Ti -1.85 1.53 -0.92; B -1.12 -1.09 2.04; B 1.16 -2.39 0.23; Ti 0.36 2.66 0.65; Ti 1.65 -1.21 -1.88; N 0.15 -1.04 2.85; Ti -2.53 -1.71 -0.25; B -1.80 1.87 1.64; N 1.28 1.64 2.33; N -0.43 2.87 -1.47; B -2.19 -0.44 -2.44; B 2.74 -1.88 0.22; B 2.53 2.08 -0.61; Ti -0.55 0.92 3.17; N -1.65 3.01 0.81"}, "moving_most_across_the_top": "the guest", "at_the_end": {"neighbours": {"B": {"count": 5, "shortest_Å": 2.0, "mean_Å": 2.19}, "Ti": {"count": 6, "shortest_Å": 2.51, "mean_Å": 2.81}}, "charge_e": 0.06, "volume_Å³": 12.2, "moment_μB": 0.0}, "jump_Å": 3.32, "neighbours_left_behind": 8, "other_atoms_that_moved_over_1_Å": ["Ti 1.6"], "band": [[0.0, 0.0], [0.6, 0.21], [1.0, 0.87], [1.2, 1.5], [1.7, 1.63], [2.2, 1.65], [2.7, 1.68], [3.0, 1.68], [3.2, 1.65], [3.3, 1.6]], "other_bands'_tops_eV": ["3.34", "2.83 (unfinished)", "3.99 (unfinished)", "5.80 (unfinished)"], "moved_with_spin": false, "rise_in_the_cell's_pressure_from_start_to_top_GPa": 1.19}, "notes_on_the_results": {"doubts": ["The end lies under 0.05 eV below the top, on the band or in the single points, so the guest may fall straight back."]}}, {"cell": 3, "barrier_eV": {"r²SCAN": 0.55, "RPBE": 0.46}, "end_over_start_eV": {"r²SCAN": -0.02, "PBEsol": 0.04, "RPBE": 0.0}, "log10_of_the_hop's_rate_per_s": {"100 °C": {"r²SCAN": 5.5, "PBEsol": 6.3, "RPBE": 6.7, "spread": 1.2}, "400 °C": {"r²SCAN": 9.0, "PBEsol": 9.5, "RPBE": 9.7, "spread": 0.7}}, "host_settled_by_eV": {"r²SCAN": 0.17}, "in_r²SCAN": {"start's_distance_from_the_void_Å": 0.6, "at_the_start": {"neighbours": {"B": {"count": 1, "shortest_Å": 2.08, "mean_Å": 2.08}, "N": {"count": 3, "shortest_Å": 1.94, "mean_Å": 2.08}, "Ti": {"count": 5, "shortest_Å": 2.49, "mean_Å": 2.9}}, "charge_e": 0.73, "volume_Å³": 11.3, "moment_μB": 0.0}, "host_atoms_displaced_over_1_Å_at_the_start": {"Ti": 1}, "rise_in_the_cell's_pressure_on_insertion_GPa": 1.4, "estimated_change_at_a_relaxed_volume_eV": {"solution_energy": -0.04, "barrier": -0.01}, "at_the_top": {"neighbours": {"B": {"count": 1, "shortest_Å": 2.21, "mean_Å": 2.21}, "N": {"count": 3, "shortest_Å": 1.91, "mean_Å": 2.0}, "Ti": {"count": 4, "shortest_Å": 2.5, "mean_Å": 2.86}}, "charge_e": 0.96, "volume_Å³": 10.3, "moment_μB": 0.0}, "moving_most_across_the_top": "Ti, 2.6 Å from the guest", "at_the_end": {"neighbours": {"N": {"count": 4, "shortest_Å": 1.94, "mean_Å": 1.99}, "Ti": {"count": 5, "shortest_Å": 2.55, "mean_Å": 2.8}}, "charge_e": 1.07, "volume_Å³": 9.6, "moment_μB": 0.0}, "jump_Å": 2.11, "neighbours_left_behind": 7, "other_atoms_that_moved_over_1_Å": ["Ti 1.4"], "band": [[0.0, 0.0], [0.4, 0.16], [0.5, 0.57], [0.7, 0.23], [0.8, 0.2], [0.8, 0.2], [0.9, 0.02], [1.6, 0.12], [2.1, -0.03]], "other_bands'_tops_eV": ["0.57", "1.01 (unfinished)", "1.18 (unfinished)", "1.18 (unfinished)", "1.27 (unfinished)"], "moved_with_spin": false, "rise_in_the_cell's_pressure_from_start_to_top_GPa": 0.13}}], "run_times": ["a search for paths on the learned potential PET-MAD-S 1.6 (121 atoms): 4,537 s on 16 vCPUs (AMD EPYC).", "r²SCAN relaxations and elastic bands in our DFT code, for a guest in a void, 18 runs (121 atoms): 16 to 81 s each on one H100.", "searches for saddles and their ends with a learned potential, and not DFT, 9 runs (121 atoms): 43 to 97 s each on one shared H100.", "searches for lower electronic states, and single points in r²SCAN, PBEsol and RPBE, in our DFT code, 8 runs (120 to 121 atoms): 33 to 100 s each on one H100.", "a search for paths on the learned potential PET-MAD-S 1.6, 2 runs (121 atoms): 1,181 to 4,186 s each on 4 vCPUs (AMD EPYC, Intel Xeon).", "r²SCAN relaxation of an element's crystal in our DFT code (2 atoms): 9 s on 8 vCPUs (AMD EPYC).", "PBEsol relaxation of an element's crystal in our DFT code (2 atoms): 6 s on 8 vCPUs (AMD EPYC).", "RPBE relaxation of an element's crystal in our DFT code (2 atoms): 7 s on 8 vCPUs (AMD EPYC).", "searches for lower electronic states, and single points in r²SCAN, PBEsol and RPBE, in our DFT code, 2 runs (120 atoms): 26 to 29 s each on one H200."]}